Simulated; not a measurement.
{"formula": "Zn2Ga5Al2", "space_group": "Ima2", "property": "orbital make-up of the electronic states", "method": {"name": "r²SCAN, with Löwdin's projections of the states", "program": "our DFT code", "known_error": "In our tests on 61 crystals, our DFT code and VASP agreed within 0.05 eV on a centre and 1 point on a share nine times in ten, but another choice of orbitals often changes a share by 10 to 60% of itself, and typically moves a centre by 0.1 eV, or by 0.3 for an early metal's d and 0.7 for a metal's p."}, "notes": ["Our DFT code projects the states on free atoms' orbitals, made orthogonal by Löwdin's method, and our own script averages over energy, so counts and shares are approximate.", "A shell's centre is the mean energy of the middle 80% of its filled states, over all its element's atoms, and its marks are the means around their 10% and 90% points. Its count includes its share of the bonds, so a formally empty shell has one too.", "In our tests against measurement (in arXiv:1505.05245 and arXiv:2007.11150), r²SCAN put the d states of Zn and Cd 1.6 to 3.2 eV too high.", "Energies are from the Fermi level, and states are counted down to −17 eV. A shell may have gaps between its marks, so its centre is a mean and needn't be a level. Weight in a distant band can pull a mark far out, and the centre too.", "Densities of states are of both spins, and are converged to about 5%, except beside narrow peaks and in dips. Those at the Fermi level are averaged over about 0.1 eV, so beside a steep edge they take in its tail.", "The rest of the states lies in shells that aren't named, such as most elements' outer s, or in no orbital, as between the atoms. Most metals' empty p shells aren't projected on, so their neighbours' counts and shares take in part of that weight."], "caution": "The crystal's structure or ground state is in some doubt; see the notes after the results.", "structure": {"cell": {"a": 13.695, "b": 7.97, "c": 5.787}, "sites": [["Zn", "4a", 0, 0, 0], ["Zn", "4b", 0.25, 0.0348, 0.0393], ["Ga", "4b", 0.25, 0.7863, 0.3412], ["Ga", "8c", 0.0492, 0.7092, 0.8295], ["Ga", "8c", 0.1448, 0.2817, -0.1623], ["Al", "8c", 0.1428, 0.5276, 0.1524]], "relaxed_in": "r²SCAN", "starting_structure": "a calculated one from the Alexandria database"}, "values": {"filled_shells": {"Zn 3d": {"electrons_per_atom": 9.9, "centre_eV": -7.74, "lower_mark_eV": -8.0, "upper_mark_eV": -7.4}, "Ga 4s": {"electrons_per_atom": 1.2, "centre_eV": -5.94, "lower_mark_eV": -10.0, "upper_mark_eV": -1.4}, "Ga 4p": {"electrons_per_atom": 2.2, "centre_eV": -3.84, "lower_mark_eV": -8.7, "upper_mark_eV": -0.7}, "Al 3p": {"electrons_per_atom": 2.1, "centre_eV": -4.29, "lower_mark_eV": -9.2, "upper_mark_eV": -0.8}}, "states_at_the_fermi_level_per_eV_per_atom": 0.32, "mean_states_per_eV_per_atom_in_ranges_from_the_fermi_level": {"−1.5 to 0 eV": 0.36, "−0.3 to 0 eV": 0.32, "0 to 0.3 eV": 0.33, "0 to 1.5 eV": 0.33}, "shares_at_the_fermi_level_percent": {"Ga 4p": 52, "Al 3p": 16, "Ga 4s": 15, "Zn 3d": 1, "the rest": 16}, "states_at_the_fermi_level_per_eV_per_atom_of_its_element": {"Zn 3d": 0.011, "Ga 4s": 0.084, "Ga 4p": 0.3, "Al 3p": 0.23}}, "ground_state": {"method": "r²SCAN", "program": "our DFT code", "energy_above_hull_meV_per_atom": 99, "magnetic_order": "none"}, "notes_on_the_results": {"notes": ["Within 1.5 eV of the Fermi level the density of states, per eV and atom and averaged over about 0.1 eV, is highest (0.40) at −1.30 eV. Within 1.5 eV of the Fermi level it is lowest (0.30) at +0.65 eV.", "The remaining notes are on the crystal's structure and ground state.", "The crystal's relaxation moved far from the starting structure."]}, "run_times": {"this_property": ["Our DFT code, r²SCAN single point with density of states (18 atoms, 7×7×7 k-mesh, 13×13×13 k-mesh for the density of states): 3.3 min on 16 vCPUs (Intel Xeon)."]}}